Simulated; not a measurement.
{"formula": "K3La2ScS6", "space_group": "C2/m", "property": "band gap", "method": {"name": "HSE06, without phonons or spin–orbit coupling, but for the values that name the coupling", "program": "dft", "known_error": "In our tests on 150 semiconductors to which it gave 1 to 4 eV, HSE06 missed the measured gap by 0.3 eV on average, and was up to about 1 eV too narrow in ionic ones."}, "notes": ["Coordinates of k are in the reciprocal axes of the conventional cell."], "structure": {"cell": {"a": 7.142, "b": 12.373, "c": 7.638, "beta": 108.26}, "sites": [["K", "2a", 0, 0, 0], ["K", "4g", 0, 0.3313, 0], ["La", "4h", 0, 0.1665, 0.5], ["Sc", "2d", 0, 0.5, 0.5], ["S", "4i", 0.2598, 0, 0.7048], ["S", "8j", 0.2232, 0.3453, 0.7053]], "relaxed_in": "r²SCAN+rVV10", "starting_structure": "a calculated one from the Alexandria database"}, "values": {"band_gap_eV": 3.26, "gap_type": "indirect", "valence_top_at": "Γ", "conduction_bottom_at": "zone-boundary point k = (0, 1, 0)", "least_direct_gap_eV": 3.5, "least_direct_gap_at": "zone-boundary point k = (0.5, 0.5, −0.5)", "band_gap_with_spin_orbit_eV": 3.23}, "ground_state": {"method": "r²SCAN+rVV10", "program": "dft", "energy_above_hull_meV_per_atom": 28, "band_gap_eV": 2.65, "magnetic_order": "none"}, "notes_on_the_results": {"notes": ["The gap with spin–orbit coupling is HSE06's, less the 0.03 eV that the coupling takes from the gap in r²SCAN on this structure."]}, "run_times": {"this_property": ["HSE06 single point with band energies (12 atoms, 30 k-points, bands at 5 k-points): 22 s on 16 vCPUs (Intel Xeon).", "r²SCAN single point, 2 runs (12 atoms): 8 s (30 k-points) and 21 s (135 k-points) on 4 vCPUs (Intel Xeon).", "r²SCAN single point with band energies (12 atoms, 30 k-points, bands at 77 k-points): 8 s on 16 vCPUs (Intel Xeon).", "r²SCAN single point with band energies (12 atoms, 30 k-points, bands at 18 k-points): 11 s on 4 vCPUs (Intel Xeon).", "r²SCAN+SOC single point with band energies (12 atoms, 30 k-points, with a search for the band edges over many further k-points): 14 s on 16 vCPUs (Intel Xeon).", "Together these used 14 vCPU-minutes.", "Of these, the runs added for a study of the band edges with spin–orbit coupling (methods run: r²SCAN, r²SCAN+SOC) used 8.5 vCPU-minutes.", "A calculation may also rest on runs that weren't added for it."]}}